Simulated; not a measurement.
{"formula": "Sr2Ir3AgGe4", "space_group": "P-4m2", "property": "electric field gradients and quadrupole couplings", "method": {"name": "r²SCAN", "program": "our DFT code", "known_error": "In our tests on 74 crystals, 83 quadrupole couplings of various elements lay typically 10% from the measured ones, and within 25% four times in five, though small ones can be far off."}, "notes": ["The gradients are for atoms at rest. Vzz is the tensor's principal value of largest size. A coupling is the size of eQVzz/h, for the isotope's tabulated quadrupole moment Q (Stone, IAEA, INDC(NDS)-0833, 2021). A site's number counts its element's sites in the structure's order. The gradients are calculated with harder PAW data than usual, which can change the gradients at elements other than Ir by about a tenth.", "Spin–orbit coupling is left out, which can move the gradients at and beside Ir. In our tests it moved some heavy elements' by next to nothing, and Bi's in Bi₂Se₃ by over half."], "caution": "Some of these results are doubtful; see the notes after them.", "structure": {"cell": {"a": 4.38, "c": 10.132}, "sites": [["Sr", "2g", 0, 0.5, 0.2556], ["Ir", "1a", 0, 0, 0], ["Ir", "2g", 0, 0.5, 0.6216], ["Ag", "1b", 0.5, 0.5, 0], ["Ge", "1c", 0.5, 0.5, 0.5], ["Ge", "1d", 0, 0, 0.5], ["Ge", "2g", 0, 0.5, 0.8655]], "relaxed_in": "r²SCAN", "starting_structure": "a calculated one from the Alexandria database"}, "values": {"sites": {"Sr": {"Vzz_1e21_V_per_m2": 2.46, "asymmetry": 0.84, "isotope": "87Sr", "quadrupole_coupling_size_MHz": 18.2, "highest_NQR_line_MHz": 2.85}, "Ag": {"Vzz_1e21_V_per_m2": 9.53, "asymmetry": 0.0}, "Ge1": {"Vzz_1e21_V_per_m2": -4.69, "asymmetry": 0.0, "isotope": "73Ge", "quadrupole_coupling_size_MHz": 22.2, "highest_NQR_line_MHz": 3.7}, "Ge2": {"Vzz_1e21_V_per_m2": -5.58, "asymmetry": 0.0, "isotope": "73Ge", "quadrupole_coupling_size_MHz": 26.4, "highest_NQR_line_MHz": 4.41}, "Ge3": {"Vzz_1e21_V_per_m2": 4.91, "asymmetry": 0.63, "isotope": "73Ge", "quadrupole_coupling_size_MHz": 23.3, "highest_NQR_line_MHz": 3.75}}}, "ground_state": {"method": "r²SCAN", "program": "our DFT code", "energy_above_hull_meV_per_atom": 113, "magnetic_order": "none"}, "notes_on_the_results": {"notes": ["At Ir1, a coarser mesh of k-points changes the gradient by 10%.", "By Löwdin's projections, Ir1's d orbitals hold 8.15 electrons, and dxy + dx²−y² − (dxz + dyz)/2 − dz² is −0.18, with z along the axis of Vzz; Ir2's d orbitals hold 8.13 electrons, and dxy + dx²−y² − (dxz + dyz)/2 − dz² is −0.03, with z along the axis of Vzz. These counts move charge from anions to cations, so they compare only between sites with like neighbours, and to about 0.03 electron. A positive imbalance makes Vzz more positive, but uneven p orbitals, which aren't counted, often outweigh it.", "The gradient at Ir1 and Ir2 is less sure than the known error says. In our repeats of gradients over 0.3 × 10²¹ V/m² that passed our other checks, our DFT code's and VASP's sizes differed by over a quarter at 17 of 48 sites of Ni and 12 of 44 of Ir, against 4% of all others.", "At Sr, Ag, Ge1, Ge2 and Ge3, a coarser mesh of k-points may change the gradient by up to a quarter, or by 0.04 × 10²¹ V/m² where it is small.", "Where the asymmetry is near 1, Vzz's sign and axis say little."]}, "run_times": {"this_property": ["Our DFT code, r²SCAN single point with electric field gradients (10 atoms, 2,028 k-points, 800 eV cutoff): 1.7 min on 16 vCPUs (AMD EPYC).", "Our DFT code, r²SCAN single point with electric field gradients (10 atoms, 968 k-points, 800 eV cutoff): 3.3 min on 4 vCPUs (Intel Xeon).", "Our DFT code, r²SCAN single point (10 atoms, 432 k-points): 41 s on 4 vCPUs (AMD EPYC).", "Together these used 43 vCPU-minutes."]}}